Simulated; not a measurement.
{"formula": "Cs3Sc3NpS8", "space_group": "R-3m", "property": "refractive index and optical absorption", "method": {"name": "r²SCAN+rVV10 by independent particles, moved to HSE06's gap, without excitons, local fields, phonons or spin–orbit coupling", "program": "dft", "known_error": "We have no test on magnets, and in our tests on 54 other crystals with direct gaps over 1.2 eV, it missed the refractive index measured below the gap by 3% on average."}, "notes": ["Spin–orbit coupling, which is left out, splits a partly filled f shell, and may change the gap and this spectrum markedly.", "The onsets share the error of HSE06's gap. We have no test on such magnets, and in our tests on four magnetic dioxides of actinides HSE06 missed the measured gap by 0.3 eV on average.", "The remaining notes are on the crystal's structure and ground state.", "A partly filled 5f shell has several states in r²SCAN, and a calculation can end in one that is up to 0.1 eV per atom above the lowest, with another gap and another ranking of the magnetic orders.", "The ground state's moments on neptunium are the spins alone, without the orbital moments that spin–orbit coupling brings. The real moments on neptunium, and their order, may be quite different, or they may vanish.", "r²SCAN puts the filled 5f levels of neptunium too high and the empty ones too low, so the real gap may be much wider than r²SCAN's.", "r²SCAN+rVV10 can choose the wrong magnetic order, or give one to a crystal that really has none."], "caution": "Some of these results are doubtful; see the notes after them.", "values": {"refractive_index_at_long_wavelengths": 2.15, "electronic_permittivity": 4.63, "refractive_index_at_589_nm": 2.23, "refractive_index_at_589_nm_by_polarisation": {"across c": 2.28, "along c": 2.13}, "birefringence_at_long_wavelengths": 0.12, "birefringence_at_589_nm": 0.15, "abbe_number": 18, "onset_of_direct_absorption_at_1_per_μm_eV": 3.31, "onset_above_band_gap_eV": 0.5, "onset_of_direct_absorption_at_10_per_μm_eV": 4.04, "direct_absorption_at_589_nm_per_μm": 0, "efficiency_of_an_ideal_solar_cell_0.5_μm_thick_by_direct_absorption_percent": 2.2}, "structure": {"cell": {"a": 7.679, "c": 24.265}, "sites": [["Cs", "9d", 0.5, 0, 0.5], ["Sc", "9e", 0.5, 0, 0], ["Np", "3a", 0, 0, 0], ["S", "6c", 0, 0, 0.2762], ["S", "18h", 0.162, 0.838, 0.6075]], "relaxed_in": "r²SCAN+rVV10", "starting_structure": "a calculated one from the Alexandria database"}, "ground_state": {"method": "r²SCAN+rVV10", "program": "dft", "energy_above_hull_meV_per_atom": 5, "magnetic_order": "antiferromagnetic"}, "notes_on_the_results": {"notes": ["Every transition is moved up by 1.82 eV, which makes the least direct gap 2.86 eV, as in HSE06. The band gap in HSE06 is 2.81 eV, and without phonons nothing is absorbed between the two.", "The transition across r²SCAN+rVV10's least direct gap is forbidden or nearly so: its Kane energy 2|p|²/m is under 0.01 eV. The first transition at that point whose mean Kane energy is 1 eV or more lies 2.73 eV higher.", "Direct absorption that is under 1 per μm, but can still matter in a thick piece, begins at the least direct gap of 2.86 eV.", "Some polarisation reaches 1 per μm at 3.03 eV, but from 3.06 to 3.23 eV none does, and only at 3.78 eV do they all. By axis, it is first reached at 3.28 eV across c and 3.55 eV along c. In between, the strongest absorption falls back to 0.23 per μm, at 3.18 eV.", "Up to 10 eV, the mean ε₂, smoothed by 0.1 eV, has peaks of 6.2 at 5.3 eV, 5.6 at 7.3 eV and 5.6 at 8.1 eV.", "Sunlight (AM1.5G) offers 3.0 mA/cm² above the band gap of 2.81 eV, of which a film 500 nm thick on a mirror, with no reflection at its front, absorbs 1.0 by direct transitions. With only the radiative loss of a perfect absorber with that gap, a film's efficiency would be 2.2%. That is as uncertain as the absorption near the edge.", "The shift exceeds the gap that it corrects, so the strength of the absorption near the edge is uncertain. Where that absorption is strong, the index is uncertain too, even at long wavelengths. In a magnet one shift for all transitions is crude, and those within an ion's own shell, which colour many such crystals, are missing. With Np, spin–orbit coupling could lower the edge by anything from almost nothing to about 1.2 eV, and no value from this spectrum is corrected for that. If p, d or f levels of Np form a band edge, spin–orbit coupling mixes them, which can brighten a weak or forbidden transition, though not one that parity forbids, and can shrink the spread between polarisations. r²SCAN+rVV10 misplaces the f levels of Np, so the transitions from or to them are unreliable.", "The order of its spins splits polarisations that the given structure makes alike, so the spread of the onsets is unsure, and the birefringence may owe something to that order.", "A weaker band lies below the main absorption, and the onset at 1 per μm may be either's."]}, "run_times": {"this_property": ["HSE06 single point with band energies, 2 runs (30 atoms, 15 k-points, bands at 6 k-points, spin-polarised): 13 to 20 min each on 32 vCPUs.", "PBEsol+U single point, 2 runs (30 atoms, 4 k-points, spin-polarised): 33 to 88 s each on 4 vCPUs (Intel Xeon).", "PBEsol+U search for the lowest filling of the orbitals (30 atoms, 4 k-points, spin-polarised, light settings): 2.2 min on 4 vCPUs (Intel Xeon).", "r²SCAN+rVV10 single point with independent-particle optics, 2 runs (30 atoms, 64 k-points, spin-polarised): 6.7 min (1 k-point for the optics, 100 empty bands) and 70 min (201 empty bands, k·p interpolation between the k-points) on 16 vCPUs (Intel Xeon).", "Together these used 38 vCPU-hours."]}}